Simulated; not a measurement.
{"formula": "PtCu", "space_group": "P-6m2", "property": "optical response and colour of a metal", "method": {"name": "r²SCAN", "program": "dft", "known_error": "In our tests on 21 metals, its reflectance near 633 nm missed the measured one by 4 percentage points in the median, but by 19 to 28 in copper, TiN and AuAl₂, and in an earlier test by 38 in VN."}, "notes": ["The spectrum is that of independent particles, without local fields or spin–orbit coupling. The free electrons' damping isn't calculated, but taken as 0.1 eV. The transitions between bands are smeared by 0.1 eV, and their lifetimes, which would smooth peaks and dips, are left out.", "A reflectance is a flat surface's at normal incidence, and the colour is that of its mirror reflection in daylight. They and ε are means over polarisations. The film is free-standing and has that mean ε, and the sunlight is AM1.5G. The sphere is far smaller than the wavelength, and a value for a range is a mean over photon energy.", "r²SCAN puts the filled d bands of Cu too high, so any transitions from them begin too low, in a true metal by some tenths of an eV.", "The lowest plasmon is taken as the first energy at which ε₁ rises through zero with an ε₂ under 2, or under 5 if that zero is sharp. The strongest peak of energy loss can lie far higher. Over 8 eV ε₁ often grazes zero, so the plasmon can be many eV wide, and another zero could have counted. Its energy hasn't been tested against measurement."], "structure": {"cell": {"a": 2.71, "c": 4.295}, "sites": [["Pt", "1a", 0, 0, 0], ["Cu", "1d", "1/3", "2/3", 0.5]], "relaxed_in": "r²SCAN", "starting_structure": "a calculated one from the Open Quantum Materials Database"}, "values": {"unscreened_plasma_energy_of_free_electrons_eV": 7.15, "least_unscreened_plasma_energy_over_polarisations_eV": 5.26, "polarisation_of_plasmon_and_onset": "across c", "lowest_plasmon_eV": 13.11, "interband_onset_eV": null, "reflectance_percent": {"450 nm": 59, "550 nm": 60, "633 nm": 65, "650 nm": 66}, "permittivity_at_633_nm": {"ε1": -9.8, "ε2": 18}, "interband_ε2": {"0.5 eV": 36, "0.75 eV": 36, "1 eV": 35, "1.25 eV": 26, "1.5 eV": 23, "2 eV": 17, "3 eV": 11, "5 eV": 4.9}, "plasmonic_quality_−ε1/ε2_at_633_nm": 0.55, "colour_CIELAB": {"L*": 82, "a*": 2, "b*": 2, "C*": 3}, "sunlight_absorbed_by_an_opaque_piece_percent": 30, "daylight_through_a_10_nm_film_percent": 25, "width_of_hyperbolic_range_eV": 0.0, "absorption_of_a_small_sphere_in_water_um2_per_um3": {"400 to 700 nm": 17, "700 to 1350 nm": 3.7}, "mean_interband_ε2_from_800_to_2500_nm": 31}, "ground_state": {"method": "r²SCAN", "program": "dft", "energy_above_hull_meV_per_atom": 23, "magnetic_order": "none"}, "notes_on_the_results": {"notes": ["The free electrons' plasma energy is 7.15 eV (7.9 across c and 5.3 along c). The plasmon is given for light polarised across c, where the crystal conducts best. That polarisation's ε₁ first rises through zero at 5.78 eV, but with an ε₂ of 4.1 that is too damped to count as a plasmon. With such a loss a zero counts only if its width is under a fifth of its energy, and this one's width is 3.15 eV. The lowest zero that is sharp, or has little loss, is the plasmon at 13.11 eV.", "Up to 8 eV, the mean ε₂ of the transitions between bands has a local peak of 38 at 0.8 eV. For light polarised across c, the ε₂ of the transitions between bands is already over 1 at 0.3 eV, the lowest energy that is looked at, so no onset is given. A clear window, in which it stays under 1 just above the plasmon, is looked for only where the plasmon lies under 5 eV.", "The absorption of a small sphere of it in water has no strong, clear peak between 0.5 and 5 eV, but rises to 94 μm² per μm³ by 5 eV. The sphere's plasmon needs ε₁ near −3.5 and a small ε₂.", "From 5.57 eV to 5.78 eV, ε₁ is negative for one polarisation and positive for another, and that is the widest of several such stretches. But to count as hyperbolic it has to be larger in size than ε₂ in both, and no such range is 0.05 eV wide. Within that stretch it comes nearest at 5.66 eV, where ε is −0.42 + 4.0i across c and 0.38 + 3.8i along c.", "The remaining notes are on the crystal's structure and ground state.", "The crystal lies 23 meV per atom above another structure of this formula, one from the Materials Project in space group R-3m."]}, "run_times": {"this_property": ["r²SCAN single point with independent-particle optics (2 atoms, 2,560 k-points, 35 bands, k·p interpolation between the k-points): 27 s on 4 vCPUs (Intel Xeon)."]}}